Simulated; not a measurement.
{"formula": "Ag3PdSc3O8", "space_group": "C2/m", "property": "infrared spectrum", "method": {"name": "r²SCAN, from the harmonic vibrations at Γ and the Born charges", "program": "dft", "known_error": "In our tests of r²SCAN on 200 measured infrared and Raman lines of 41 crystals, half of the frequencies were within 1.6% and nine in ten within 7%, soft ones worst, but no intensity was compared with a measurement."}, "notes": ["By symmetry, the optical modes are 7Ag + 5Bg, seen in Raman spectra alone; and 13Au + 17Bu, seen in infrared spectra alone.", "Only a few kinds of bond are examined in naming a mode's motion, so it may also stretch others.", "The lines are at their harmonic, transverse frequencies. Stability away from Γ wasn't calculated. Intensities are areas, averaged over directions and for a mole of the formula as it's written. A relative one has the largest as 100, and is null where symmetry forbids the line. Brackets give the direction of the field that is absorbed. Only the main shares of the kinetic energy are given.", "The remaining notes are on the crystal's structure and ground state.", "r²SCAN puts Cu's and Ag's filled d levels too high, so such a compound's gap is typically 0.8 to 1.5 eV too narrow, and can close."], "caution": "Some of these results are doubtful; see the notes after them.", "values": {"infrared_active_lines": 30, "strongest_line_cm-1": 360, "its_intensity_km_per_mol": 2170, "total_intensity_km_per_mol": 11168, "highest_polar_longitudinal_frequency_cm-1": 644, "lines": [{"frequency_cm-1": 55, "symmetry": "Au (∥ b)", "relative_intensity": 0, "raman_active": false, "kinetic_energy": "Ag 99%"}, {"frequency_cm-1": 57, "symmetry": "Au (∥ b)", "relative_intensity": 0, "raman_active": false, "kinetic_energy": "Ag 87%"}, {"frequency_cm-1": 59, "symmetry": "Bu (⊥ b)", "relative_intensity": 0, "raman_active": false, "kinetic_energy": "Ag 89%"}, {"frequency_cm-1": 71, "symmetry": "Bu (⊥ b)", "relative_intensity": 0, "raman_active": false, "kinetic_energy": "Ag 93%"}, {"frequency_cm-1": 73, "symmetry": "Bu (⊥ b)", "relative_intensity": 0, "raman_active": false, "kinetic_energy": "Ag 61%"}, {"frequency_cm-1": 78, "symmetry": "Au (∥ b)", "relative_intensity": 0, "raman_active": false, "kinetic_energy": "Ag 60%, Sc 17%"}, {"frequency_cm-1": 123, "symmetry": "Au (∥ b)", "relative_intensity": 0, "raman_active": false, "kinetic_energy": "Ag 48%, Sc 42%"}, {"frequency_cm-1": 126, "symmetry": "Bu (⊥ b)", "relative_intensity": 0, "raman_active": false, "kinetic_energy": "Ag 55%, Sc 28%"}, {"frequency_cm-1": 132, "symmetry": "Bu (⊥ b)", "relative_intensity": 2, "raman_active": false, "kinetic_energy": "Sc 51%, Ag 24%"}, {"frequency_cm-1": 167, "symmetry": "Au (∥ b)", "relative_intensity": 0, "raman_active": false, "kinetic_energy": "Sc 80%"}, {"frequency_cm-1": 176, "symmetry": "Au (∥ b)", "relative_intensity": 0, "raman_active": false, "kinetic_energy": "Sc 60%, Ag 29%"}, {"frequency_cm-1": 195, "symmetry": "Bu (⊥ b)", "relative_intensity": 10, "raman_active": false, "kinetic_energy": "Sc 41%, Pd 32%, O 19%"}, {"frequency_cm-1": 210, "symmetry": "Au (∥ b)", "relative_intensity": 5, "raman_active": false, "kinetic_energy": "Sc 45%, Pd 29%, O 17%"}, {"frequency_cm-1": 217, "symmetry": "Bu (⊥ b)", "relative_intensity": 3, "raman_active": false, "kinetic_energy": "Pd 46%, Sc 25%, Ag 22%"}, {"frequency_cm-1": 252, "symmetry": "Bu (⊥ b)", "relative_intensity": 0, "raman_active": false, "kinetic_energy": "Sc 59%, Ag 30%"}, {"frequency_cm-1": 330, "symmetry": "Bu (⊥ b)", "relative_intensity": 19, "raman_active": false, "kinetic_energy": "Sc 69%, O 16%"}, {"frequency_cm-1": 353, "symmetry": "Au (∥ b)", "relative_intensity": 30, "raman_active": false, "kinetic_energy": "Sc 79%"}, {"frequency_cm-1": 360, "symmetry": "Bu (⊥ b)", "relative_intensity": 100, "raman_active": false, "kinetic_energy": "O 70%, Sc 24%"}, {"frequency_cm-1": 374, "symmetry": "Ag", "relative_intensity": null, "raman_active": true, "kinetic_energy": "O 100%"}, {"frequency_cm-1": 374, "symmetry": "Bg", "relative_intensity": null, "raman_active": true, "kinetic_energy": "O 100%"}, {"frequency_cm-1": 375, "symmetry": "Au (∥ b)", "relative_intensity": 95, "raman_active": false, "kinetic_energy": "O 73%, Sc 25%"}, {"frequency_cm-1": 387, "symmetry": "Bg", "relative_intensity": null, "raman_active": true, "kinetic_energy": "O 100%"}, {"frequency_cm-1": 390, "symmetry": "Ag", "relative_intensity": null, "raman_active": true, "kinetic_energy": "O 100%"}, {"frequency_cm-1": 392, "symmetry": "Bu (⊥ b)", "relative_intensity": 54, "raman_active": false, "kinetic_energy": "O 77%, Sc 22%"}, {"frequency_cm-1": 408, "symmetry": "Bu (⊥ b)", "relative_intensity": 20, "raman_active": false, "kinetic_energy": "O 65%, Sc 28%"}, {"frequency_cm-1": 415, "symmetry": "Au (∥ b)", "relative_intensity": 30, "raman_active": false, "kinetic_energy": "O 90%"}, {"frequency_cm-1": 424, "symmetry": "Au (∥ b)", "relative_intensity": 0, "raman_active": false, "kinetic_energy": "O 88%"}, {"frequency_cm-1": 442, "symmetry": "Bg", "relative_intensity": null, "raman_active": true, "kinetic_energy": "O 100%"}, {"frequency_cm-1": 449, "symmetry": "Bu (⊥ b)", "relative_intensity": 8, "raman_active": false, "kinetic_energy": "O 82%"}, {"frequency_cm-1": 453, "symmetry": "Ag", "relative_intensity": null, "raman_active": true, "kinetic_energy": "O 100%"}, {"frequency_cm-1": 458, "symmetry": "Au (∥ b)", "relative_intensity": 44, "raman_active": false, "kinetic_energy": "O 73%, Pd 25%", "motion": "stretches Pd–O"}, {"frequency_cm-1": 469, "symmetry": "Bu (⊥ b)", "relative_intensity": 9, "raman_active": false, "kinetic_energy": "O 46%, Sc 42%"}, {"frequency_cm-1": 480, "symmetry": "Ag", "relative_intensity": null, "raman_active": true, "kinetic_energy": "O 100%", "motion": "stretches Pd–O"}, {"frequency_cm-1": 491, "symmetry": "Bg", "relative_intensity": null, "raman_active": true, "kinetic_energy": "O 100%", "motion": "stretches Pd–O"}, {"frequency_cm-1": 499, "symmetry": "Bu (⊥ b)", "relative_intensity": 3, "raman_active": false, "kinetic_energy": "O 55%, Sc 26%, Pd 19%", "motion": "stretches Pd–O"}, {"frequency_cm-1": 538, "symmetry": "Ag", "relative_intensity": null, "raman_active": true, "kinetic_energy": "O 100%"}, {"frequency_cm-1": 544, "symmetry": "Ag", "relative_intensity": null, "raman_active": true, "kinetic_energy": "O 100%", "motion": "stretches Pd–O"}, {"frequency_cm-1": 547, "symmetry": "Bu (⊥ b)", "relative_intensity": 44, "raman_active": false, "kinetic_energy": "O 86%", "motion": "stretches Ag–O"}, {"frequency_cm-1": 571, "symmetry": "Bg", "relative_intensity": null, "raman_active": true, "kinetic_energy": "O 100%"}, {"frequency_cm-1": 585, "symmetry": "Au (∥ b)", "relative_intensity": 0, "raman_active": false, "kinetic_energy": "O 89%", "motion": "stretches Ag–O"}, {"frequency_cm-1": 592, "symmetry": "Bu (⊥ b)", "relative_intensity": 35, "raman_active": false, "kinetic_energy": "O 86%", "motion": "stretches Ag–O"}, {"frequency_cm-1": 608, "symmetry": "Ag", "relative_intensity": null, "raman_active": true, "kinetic_energy": "O 100%", "motion": "stretches Ag–O"}]}, "structure": {"cell": {"a": 10.95, "b": 6.285, "c": 7.523, "beta": 124.53}, "sites": [["Ag", "2a", 0, 0, 0], ["Ag", "4e", 0.25, 0.25, 0], ["Pd", "2d", 0, 0.5, 0.5], ["Sc", "2c", 0, 0, 0.5], ["Sc", "4f", 0.25, 0.25, 0.5], ["O", "4i", 0.0998, 0, 0.3344], ["O", "4i", 0.4004, 0, 0.6601], ["O", "8j", 0.1451, 0.2582, 0.6685]], "relaxed_in": "r²SCAN", "starting_structure": "a calculated one from the Alexandria database"}, "ground_state": {"method": "r²SCAN", "program": "dft", "energy_above_hull_meV_per_atom": 70, "magnetic_order": "none"}, "notes_on_the_results": {"notes": ["The second strongest line, at 375 cm⁻¹, is 95% as strong as the strongest, so a small error could make them change places.", "The Born charges, as means over directions and each element's atoms, are 0.98 for Ag, 2.62 for Pd, 3.91 for Sc and −2.16 for O. A line's dipole needn't follow from the mean Born charges, since their principal values run from 0.52 to 1.78 for Ag, from 0.94 to 3.50 for Pd, from 1.87 to 5.78 for Sc and from −3.36 to −1.05 for O."]}, "run_times": {"this_property": ["r²SCAN DFPT Γ-point phonons, permittivity and Born charges with their ground state (15 atoms, 100 k-points, further k-points of its own for the field's response): 2.0 min on 16 vCPUs (Intel Xeon)."]}}